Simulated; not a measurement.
{"formula": "Zr(HPO4)2·H2O", "space_group": "P2_1/c", "property": "point defect", "of": {"defect": "S on O's site", "site": ["O", "4e", 0.2642, 0.7258, 0.766]}, "method": {"name": "r²SCAN+rVV10 supercell at one k-point, searched from several starting structures in PBEsol, corrected for its size, and set against HSE06's band edges", "program": "VASP 6.6.1, with our DFT code for the band edges and the permittivity, and pydefect 0.10.1 for the correction"}, "notes": ["An electron that might trap itself beside it wasn't sought. Only the nearest neighbours are listed, so longer bonds may be left out.", "The remaining notes are on the crystal's structure and ground state.", "The gap in r²SCAN+rVV10 is typically 20 to 30% too narrow, by our tests."], "caution": "Some of these results are doubtful; see the notes after them.", "structure": {"cell": {"a": 8.9, "b": 5.168, "c": 16.02, "beta": 111.43}, "sites": [["Zr", "4e", 0.24, 0.2455, 0.487], ["H", "4e", 0.1635, 0.0747, 0.2412], ["H", "4e", 0.2012, 0.6153, 0.2521], ["H", "4e", 0.3114, 0.7207, 0.831], ["H", "4e", 0.4251, 0.7374, 0.7307], ["P", "4e", -0.0044, 0.7452, 0.3827], ["P", "4e", 0.4718, 0.7393, 0.6067], ["O", "4e", 0.0504, 0.0251, 0.4017], ["O", "4e", 0.1025, 0.238, 0.2211], ["O", "4e", 0.1149, 0.1637, 0.0686], ["O", "4e", 0.1405, 0.5631, 0.406], ["O", "4e", 0.2642, 0.7258, 0.766], ["O", "4e", 0.3274, 0.5835, 0.0625], ["O", "4e", 0.3785, 0.1633, 0.4091], ["O", "4e", 0.4324, 0.038, 0.0723], ["O", "4e", 0.482, 0.2466, 0.7896]], "relaxed_in": "r²SCAN+rVV10", "starting_structure": "a calculated one from the Materials Project"}, "values": {"stable_charges": null, "transition_levels": null, "formation_energy_with_fermi_level_at_valence_band_top_eV": null, "formation_energy_with_fermi_level_in_mid_gap_eV": null}, "ground_state": {"method": "r²SCAN+rVV10", "program": "our DFT code", "energy_above_hull_meV_per_atom": 0, "magnetic_order": "none"}, "notes_on_the_results": {"notes": ["The perfect crystal gains by a distortion that a defect or a carrier set off in another calculation, so it is probably unstable at 0 K, and these numbers are for the undistorted form.", "Charges from +4 to −2 were calculated, in a supercell of 128 atoms whose images lie 10.3 Å apart. There, at one mean-value k-point, away from Γ, VASP relaxed 26 defect structures with PBEsol, and then, with r²SCAN+rVV10, the best at each charge that the defect held. A relaxation stops, often at its first step in the second functional, once it is predicted to gain under 4 meV more in the first or 8 meV in the second, and that gain is counted. One that runs out of steps may have up to 50 meV left. The size correction (after Kumagai and Oba) uses a static permittivity of 5.5 to 8.4 by axis. Of three sites it is on the one that is lowest at a charge of 0, by 0.39 and 0.84 eV in PBEsol. Its other charges were started only there, and on another site its levels may differ. Of the nine sites that O has, only three were calculated.", "The band edges are HSE06's, by our DFT code, 6.8 eV apart. Aligned by the mean electrostatic potential, HSE06's valence-band top lies 0.84 eV below r²SCAN+rVV10's, and its conduction-band bottom 0.43 eV above r²SCAN+rVV10's, whose gap is 5.56 eV with the supercell's settings. Unless it is said below, a deep level stays put while those edges move, so its depth changes by that edge's shift.", "The defect's levels aren't settled, since at a charge of +4, +2 and +1 a run didn't finish or didn't settle.", "The study goes on without counting those runs of the defect, so none of the numbers below is settled. That leaves no calculated state at a charge of +4, though one there may be stable. It may lie far lower, so any formation energy below may be far too high, and any charge beyond those that were calculated is a guess. As the Fermi level rises through the gap, the defect's charge goes from +3 to +2, then 0. (+3/+2) lies 1.37 eV above the valence-band top and 5.47 eV below the conduction-band bottom. (+2/0) lies 2.11 eV above the valence-band top and 4.72 eV below the conduction-band bottom. It takes more than one electron at once (negative U), and there the charge +1 lies 0.24 eV higher.", "At a charge of 0, it has 2 H at 1.35 Å, where O had 2 H at 0.97 Å. At a charge of +2, it has 1 H at 1.36 Å, where O had 2 H at 0.97 Å (of which 1 H is now 2.15 Å away), and lies 0.9 Å off the site, and one H atom has moved 1.7 Å away from the defect's site. At a charge of +3, with one unpaired electron and 72% of the atoms' spin on one S, it has 1 O at 1.66 Å, where O had 2 H at 0.97 Å (of which 2 H are now 2.13 to 2.85 Å away), and lies 1.0 Å off the site, and 2 H atoms have moved 1.7 to 2.1 Å away from the defect's site.", "Formation energy, not settled: 1.07 eV with the Fermi level in mid-gap (−4.53 eV at the valence-band top and 1.07 eV at the conduction-band bottom), under the conditions of growth that favour the defect most, with chemical potentials, counted from the elements at 0 K, of 0.00 eV for S and −1.90 eV for O, in equilibrium with H₂ gas at 1000 K and 1 bar, elemental S and solid ZrP₂O₇ (structure by analogy). Where the energy is below zero, the defect would form until it had moved the Fermi level.", "At a charge of +2 the defect can capture an electron from the conduction-band bottom, which frees 4.48 eV. Its luminescence isn't settled, since its levels aren't, so these numbers are only for information. The atoms then move, by 6.2 amu^½ Å in mass-weighted distance, and give 3.30 eV to phonons, so the emission peaks at 1.18 eV. Of that relaxation, 0.31 eV is the correction for the cell's size, mostly for the ions' polarisation beyond it. The motion and its forces are only those within the cell. By the forces that set off that motion, the phonons' mean energy is 62 meV, and so the Huang–Rhys factor is 53. That makes the band 1.07 eV wide at half its height in the cold, and 1.17 eV at 300 K. The two states' parabolas cross 0.10 eV up, which is the classical barrier to capture without light. Any error in HSE06's gap passes into these energies. This capture is at the level (+2/+1), 2.36 eV above the valence-band top and 4.48 eV below the conduction-band bottom. That isn't among the levels above, since the state at a charge of +1 misses being stable by 0.24 eV where it comes nearest. In that state, with one unpaired electron and 83% of the atoms' spin on one S, it has 1 H at 1.35 Å, where O had 2 H at 0.97 Å (of which 1 H is now 2.11 Å away), and lies 0.4 Å off the site, and one H atom has moved 1.5 Å away from the defect's site.", "At a charge of +4, +2 and +1 at least one starting structure didn't settle, or rearranged the whole cell, and is left out.", "The remaining notes are on the crystal's structure and ground state.", "Learned potentials relaxed some other structures of this formula and put them higher, and DFT didn't calculate them, so one may still be lower."], "on_the_method": {"known_error": "This sort of defect wasn't checked systematically, but donors' levels deeper than 0.1 eV were 0.4 eV from measured ones on average, and anion vacancies' 0.6 eV; formation energies were 0.5 eV off for Schottky and Frenkel pairs, nearly all in halides, and a like calculation of neutral oxygen vacancies was 0.8 eV off."}}, "run_times": {"this_property": ["Our DFT code, r²SCAN single point, 2 runs (64 atoms): 8 s (18 k-points) and 14 s (60 k-points) on 16 vCPUs (AMD EPYC).", "Our DFT code, r²SCAN single point with band energies, 3 runs (64 atoms): from 18 s (32 k-points, bands at 4 k-points) to 28 s (18 k-points, bands at 43 k-points) on 16 vCPUs, summing to 67 s.", "Our DFT code, HSE06 single point with band energies (64 atoms, 8 k-points, bands at 1 k-point): 7.8 min on 16 vCPUs (Intel Xeon).", "Our DFT code, r²SCAN DFPT Γ-point phonons, permittivity and Born charges with their ground state (64 atoms, 18 k-points, further k-points of its own for the field's response): 2.4 min on 16 vCPUs (AMD EPYC).", "pydefect, finite-size charge corrections, 18 runs: 2 to 3 s each on 4 vCPUs (AMD EPYC), summing to 46 s.", "Its runs, timed or not, include those on the perfect crystal, and any on an element, but not those behind its hull of competing phases."]}}